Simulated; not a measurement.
{"formula": "AlVO3", "space_group": "P2_1/m", "property": "phonon spectrum", "method": {"name": "harmonic phonons by finite displacements in r²SCAN+U", "program": "The DFT code for the forces and phonopy 4.13 for the interpolation, with our own scripts for the force constants and sums", "known_error": "In our tests of r²SCAN on magnetic insulators, mostly with a U, the highest optical frequency at Γ, without any longitudinal shift, was typically 1% from the measured one and at worst 35% (17 crystals), and the entropy, which lacks the spins' part, up to 22% too low (4)."}, "notes": ["The force constants are from frozen waves at 12 distinct wavevectors, on a superlattice that is at least 10 Å across.", "Its magnetic state has less symmetry than its space group, as has any distortion that comes with it, which can split modes, and where it makes two kinds of one named point, the softer is listed.", "The LO–TO splitting is from Born charges and ε∞ found by perturbation theory with PBEsol+U, on the crystal as relaxed in PBEsol+U, with a U of 2.4 eV on V, so the longitudinal modes and the highest frequency are less sure than the rest.", "The optical frequencies at Γ are without the shift of the longitudinal modes.", "The sums over the modes are given whether or not the crystal survives to each temperature, and leave out anharmonicity, thermal expansion and the spins' part.", "An instability between the calculated wavevectors could be missed, as could a weak one to a uniform strain.", "The Debye temperature is that of a Debye spectrum with the same mean frequency, and can lie far from the usual one, which rests on the sound waves.", "The dispersion's lines are in the reciprocal axes of the conventional cell, and run from Γ up to the wave that doubles the primitive cell. A point with * is interpolated, which is least sure for the lowest branches, and can make a real mode imaginary. At ζ = 0 the longitudinal modes have their shift for that direction. The moments make some equivalent directions unlike. Each line is only one of those, and its indices don't say which.", "Wavevectors q are in the reciprocal axes of the conventional cell.", "The remaining notes are on the crystal's structure and ground state.", "In our tests on oxides, the gap in r²SCAN with a U missed measured ones by 0.5 eV on average, and was about as often too wide as too narrow.", "r²SCAN+U can choose the wrong magnetic order, or give one to a crystal that really has none."], "structure": {"cell": {"a": 5.028, "b": 3.107, "c": 7.105, "beta": 103.34}, "sites": [["Al", "2e", 0.1394, 0.25, 0.153], ["V", "2e", 0.2806, 0.25, 0.5867], ["O", "2e", 0.4559, 0.25, 0.3548], ["O", "2e", 0.8037, 0.25, 0.9485], ["O", "2e", 0.9592, 0.25, 0.3497]], "relaxed_in": "r²SCAN+U (U = 1 eV on V)", "starting_structure": "a calculated one from the Alexandria database"}, "values": {"has_imaginary_modes": false, "highest_frequency_cm-1": 905, "optical_frequencies_at_gamma_cm-1": [189, 191, 213, 224, 286, 328, 338, 343, 344, 385, 394, 419, 442, 450, 472, 502, 509, 515, 530, 585, 590, 633, 641, 739, 777, 810, 865], "highest_longitudinal_frequency_at_gamma_cm-1": 892, "frequencies_at_zone_boundary_cm-1": {"q = (0, 0, 1/2)": [44, 97, 128, 143, 161, 233, 237, 300, 323, 330, 342, 351, 359, 378, 402, 438, 475, 501, 509, 539, 540, 563, 569, 596, 666, 676, 788, 795, 810, 865], "q = (1/2, 0, 1/2)": [99, 123, 159, 179, 184, 191, 257, 284, 325, 332, 339, 375, 392, 395, 431, 461, 483, 485, 488, 490, 547, 549, 608, 629, 668, 690, 736, 745, 810, 864], "q = (1/2, 0, 0)": [106, 152, 159, 162, 182, 184, 254, 265, 315, 332, 357, 374, 390, 406, 451, 464, 481, 489, 489, 509, 536, 547, 599, 622, 656, 714, 731, 746, 810, 864], "q = (0, 1/2, 1/2)": [177, 179, 240, 255, 280, 282, 294, 296, 339, 340, 367, 370, 401, 403, 443, 450, 450, 452, 506, 512, 567, 571, 596, 599, 679, 680, 708, 709, 829, 829], "q = (1/2, 1/2, 1/2)": [182, 183, 229, 232, 280, 282, 292, 293, 339, 339, 411, 412, 421, 422, 436, 438, 495, 497, 508, 509, 572, 574, 580, 580, 654, 656, 703, 703, 823, 823], "q = (1/2, 1/2, 0)": [183, 187, 236, 238, 270, 273, 297, 298, 368, 369, 390, 390, 413, 413, 453, 454, 462, 466, 521, 523, 568, 569, 586, 588, 654, 655, 704, 704, 823, 823], "q = (0, 1/2, 0)": [201, 205, 241, 255, 282, 282, 292, 296, 324, 325, 328, 330, 423, 426, 446, 451, 479, 482, 497, 503, 554, 558, 606, 609, 680, 681, 703, 704, 829, 829]}, "dispersion_cm-1": {"(ζ, 0, 0)": {"ζ = 0": [0, 0, 0, 191, 195, 213, 224, 286, 328, 338, 343, 344, 385, 394, 420, 442, 472, 484, 502, 509, 530, 569, 590, 633, 636, 725, 739, 777, 810, 865], "ζ = 1/4*": [70, 84, 139, 174, 194, 207, 237, 264, 312, 333, 360, 364, 395, 398, 427, 441, 468, 496, 505, 510, 529, 567, 589, 620, 648, 726, 741, 754, 810, 865], "ζ = 1/2": [106, 152, 159, 162, 182, 184, 254, 265, 315, 332, 357, 374, 390, 406, 451, 464, 481, 489, 489, 509, 536, 547, 599, 622, 656, 714, 731, 746, 810, 864]}, "(0, ζ, 0)": {"ζ = 0": [0, 0, 0, 189, 193, 213, 224, 286, 328, 343, 344, 348, 385, 394, 419, 442, 450, 502, 509, 515, 530, 582, 585, 590, 633, 641, 739, 777, 865, 892], "ζ = 1/4": [108, 135, 191, 232, 240, 259, 264, 285, 335, 337, 347, 373, 392, 414, 434, 437, 468, 485, 491, 513, 539, 577, 602, 603, 630, 634, 715, 724, 853, 903], "ζ = 1/2": [201, 205, 241, 255, 282, 282, 292, 296, 324, 325, 328, 330, 423, 426, 446, 451, 479, 482, 497, 503, 554, 558, 606, 609, 680, 681, 703, 704, 829, 829]}, "(0, 0, ζ)": {"ζ = 0": [0, 0, 0, 191, 193, 213, 224, 286, 329, 338, 343, 344, 385, 394, 430, 442, 472, 502, 509, 514, 527, 530, 590, 620, 633, 693, 777, 791, 810, 865], "ζ = 1/4*": [33, 59, 97, 151, 170, 232, 262, 278, 306, 333, 348, 352, 382, 387, 413, 434, 474, 501, 509, 526, 536, 545, 577, 609, 650, 687, 783, 793, 810, 865], "ζ = 1/2": [44, 97, 128, 143, 161, 233, 237, 300, 323, 330, 342, 351, 359, 378, 402, 438, 475, 501, 509, 539, 540, 563, 569, 596, 666, 676, 788, 795, 810, 865]}}, "density_of_states": {"bin_width_cm-1": 50, "percent_of_modes": [0, 1, 3, 6, 6, 8, 8, 9, 9, 10, 7, 8, 6, 6, 4, 1, 3, 4, 0]}, "mean_frequency_cm-1": 452, "mean_frequency_by_element_cm-1": {"Al": 456, "V": 302, "O": 501}, "debye_temperature_of_the_mean_frequency_K": 867, "widest_gap_cm-1": 14, "branch_groups": [{"branches": 28, "range_cm-1": [0, 795], "kinetic_energy_percent": {"O": 59, "V": 21, "Al": 20}}, {"branches": 2, "range_cm-1": [809, 905], "kinetic_energy_percent": {"O": 75, "Al": 25}}], "zero_point_energy_meV_per_atom": 84.1, "vibrational_free_energy_meV_per_atom": {"50 K": 84, "100 K": 84, "200 K": 79, "298 K": 68, "600 K": 4, "1000 K": -135}, "vibrational_entropy_J_per_K_mol_atoms": {"50 K": 0.3, "100 K": 1.9, "200 K": 7.3, "298 K": 13.1, "600 K": 27.1, "1000 K": 39.0}, "isochoric_heat_capacity_J_per_K_mol_atoms": {"50 K": 0.9, "100 K": 4.3, "200 K": 12.0, "298 K": 16.9, "600 K": 22.3, "1000 K": 23.9}, "isochoric_specific_heat_at_298_K_J_per_g_K": 0.67, "mean_on_site_force_constant_N_per_m": {"Al": 400, "V": 321, "O": 268}, "rms_displacement_along_one_axis_at_298_K_Å": {"Al": 0.062, "V": 0.059, "O": 0.07}, "rms_displacement_along_one_axis_at_0_K_Å": {"Al": 0.043, "V": 0.037, "O": 0.051}, "rms_displacement_by_axis_at_298_K_Å": {"Al": {"a": 0.068, "b": 0.057, "c": 0.062}, "V": {"a": 0.056, "b": 0.057, "c": 0.063}, "O": {"a": 0.069, "b": 0.068, "c": 0.072}}}, "ground_state": {"method": "r²SCAN+U", "program": "dft", "energy_above_hull_meV_per_atom": 94, "magnetic_order": "antiferromagnetic"}, "notes_on_the_results": {"notes": ["The zone's boundary is listed only where a wave doubles the cell. The softest mode there has 51% of its kinetic energy on V, 35% on O and 13% on Al, and moves the atoms mostly along a.", "The forces are those of its calculated antiferromagnetic order at 0 K.", "The remaining notes are on the crystal's structure and ground state.", "Another structure of this formula, one from the Materials Project in space group R-3, lies 71 meV per atom below the crystal."]}, "run_times": {"this_property": ["r²SCAN+U single point, 205 runs (spin-polarised): from 11 s (20 atoms, 128 k-points) to 99 s (40 atoms, 64 k-points) on 16 vCPUs (AMD EPYC), summing to 2.6 h.", "PBEsol+U single point, 4 runs (20 atoms, spin-polarised): from 10 s (24 k-points, light settings) to 16 s (40 k-points) on 4 vCPUs (AMD EPYC), summing to 49 s.", "PBEsol+U single point (20 atoms, 192 k-points, spin-polarised): 21 s on 16 vCPUs (AMD EPYC).", "PBEsol+U search for the lowest filling of the orbitals, 2 runs (20 atoms, 12 k-points, spin-polarised, light settings): 8 to 14 s each on 4 vCPUs (AMD EPYC).", "PBEsol+U relaxation (20 atoms, 40 k-points, spin-polarised, 5 steps): 18 s on 16 vCPUs (AMD EPYC).", "PBEsol+U single point with band energies, 2 runs (20 atoms, 192 k-points, spin-polarised): 26 s (bands at 155 k-points) and 26 s (bands at 90 k-points) on 16 vCPUs (AMD EPYC).", "PBEsol+U DFPT permittivity and Born charges with their ground state (20 atoms, 72 k-points, further k-points of its own for the field's response, spin-polarised): 28 s on 16 vCPUs (AMD EPYC).", "phonopy, phonon spectrum and thermal properties from given force constants (10 atoms): 6 s on 4 vCPUs (AMD EPYC).", "phonopy, phonon density of states from given force constants (10 atoms): 4 s on 4 vCPUs (AMD EPYC).", "phonopy, phonon dispersion from given force constants (10 atoms): 2 s on 4 vCPUs (AMD EPYC).", "Together these used 43 vCPU-hours."]}}